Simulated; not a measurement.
{"formula": "LiBr", "space_group": "Fm-3m", "property": "relaxed structure and ground state", "method": {"name": "vdW-DF3-opt2", "program": "VASP 6.6.1", "in_general": "The crystal is relaxed with density functional theory in VASP, a plane-wave PAW code, using vdW-DF3-opt2, a nonlocal van der Waals functional, with spin. DFT starts from a learned potential's guess (PET-MAD or PET-OMat) where that lies near the starting structure, and from the starting structure too where the guess goes far. A few collinear magnetic orders are tried wherever a moment survives, and the relaxation keeps the starting symmetry unless such an order lowers it. All this is at 0 K, for perfectly ordered crystals, without zero-point energy, spin–orbit coupling or a Hubbard U. VASP gives the energies, forces and stresses, and our own optimiser moves the atoms and the cell, with the stress corrected for the finite cutoff."}, "structure": {"cell": {"a": 5.431}, "sites": [["Li", "4a", 0, 0, 0], ["Br", "4b", 0.5, 0.5, 0.5]], "relaxed_in": "vdW-DF3-opt2", "starting_structure": "a measured one from the Crystallography Open Database", "before_relaxation": {"space_group": "Fm-3m", "cell": {"a": 5.501}, "sites": [["Li", "4a", 0, 0, 0], ["Br", "4b", 0.5, 0.5, 0.5]]}}, "values": {"volume_Å3_per_atom": 20.02, "density_g_per_cm3": 3.6, "formation_energy_eV_per_atom": -1.605, "band_gap_eV": 5.01, "least_direct_gap_eV": 5.01, "magnetic_order": "none"}, "measured": ["Measured at an unlisted temperature: a = 5.501 Å (Wyckoff, Crystal Structures, volume 1, 1963; COD 9008664). The relaxed volume is 3.8% smaller."], "notes_on_the_results": {"notes": ["Relaxed LiBr: space group Fm-3m, 2 atoms in the primitive cell, 20.02 Å³ per atom, 3.60 g/cm³", "Neighbours: Li has 6 Br at 2.72 Å [LiBr₆ octahedron]. Br has 6 Li at 2.72 Å. The shortest Li–Li distance is 3.84 Å.", "Formation energy: −1.605 eV per atom, from bcc Li (space group Im-3m) and solid Br₂ (space group Cmce).", "Magnetism: no moments survive from a start with parallel spins.", "Band gap (vdW-DF3-opt2): 5.01 eV, direct, at Γ. The valence bands are as high at a point near k = (0.18, 0.18, 0), to within 0.01 eV. Here k is in the reciprocal axes of the conventional cell."]}, "run_times": {"this_calculation": ["VASP, vdW-DF3-opt2 single point, 2 runs (2 atoms): 6 s (8×8×8 k-mesh) and 7 s (5×5×5 k-mesh, spin-polarised, light settings) on 16 vCPUs (AMD EPYC).", "The learned potential PET-OMat, finite-difference Hessian to precondition DFT's relaxation (2 atoms): 9 s on 4 vCPUs (AMD EPYC).", "VASP, vdW-DF3-opt2 relaxation (2 atoms, 5×5×5 k-mesh, 3 steps): 13 s on 16 vCPUs (AMD EPYC).", "VASP, vdW-DF3-opt2 single point with band energies (2 atoms, 6×6×6 k-mesh, bands at 77 k-points): 18 s on 16 vCPUs (Intel Xeon).", "Together these used 12 vCPU-minutes."]}}